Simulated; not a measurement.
{"film": "amorphous In–Ga–Zn oxide (In:Ga:Zn = 2:3:1)", "defect": "an added O₂ molecule", "series": "O₂ molecules in amorphous In–Ga–Zn oxide (In:Ga:Zn = 2:3:1), from site to site", "method": "Plane-wave PAW DFT in our DFT code, at the one k-point (¼, ¼, ¼) and at the film's own fixed lattice. r²SCAN found the structures, with the middle of a smooth cutoff at 330 eV in the searches and then at 540 eV. HSE06, DD-PBE0 and HISS are single points at those structures, at 510 eV. DD-PBE0 has 1/ε∞ = 0.282 of exact exchange, by the film's calculated ε∞, and HISS is a double range-separated hybrid. An even number of electrons was relaxed without spin, and then tested for a lower magnetic state in r²SCAN, but not in the hybrids. \"HSE06, relaxed\" is no single point, but has each structure converged again in HSE06. At each charge DFT relaxed starting structures about the site. Where a first round of those gave a form of the wanted sort, with an even number of electrons, a learned potential proposed more. The lowest form of that sort was taken, which needn't be the lowest in the cell. Where hops were searched, it then settled, step by step, into any lower minimum that it reaches with its charge kept, either over less than 0.2 eV or, if that minimum is no hop away, by a way no higher than its lowest hop. The film wasn't annealed about it. The two added O stay bonded: as a molecule at 0, a superoxide at −1 and a peroxide at −2. Unlike other even forms, the molecule was relaxed with spin, as a triplet, and has to keep at least 1.4 of its spin of 2 on its own atoms. Two separate added O may lie lower, and so may the charge −4, as two oxide ions. The first starts lay within about 3.5 Å of the chosen O, and were followed wherever they relaxed to. No dispersion correction was added, which would lower a molecule's energy in the film. Its turning and rattling are treated as harmonic vibrations, which is crude in a wide void. A formation energy has the Fermi level at the same method's conduction edge, counts O from ½O₂ at rest, and has Kumagai and Oba's correction for a charge's images. A level (q/q′) is the Fermi level at which those charges' lowest forms tie. Unless they say otherwise, levels are counted from the same method's conduction edge in the perfect cell, with its atoms at rest, so a positive one is in the band. The valence edge is that cell's highest filled level, and a level under it means that the holes would rather be in the band. Two charges' forms may lie at different places, and what is calculated from both then includes the energy of that move. The edges are from a 2×2×2 mesh through Γ. Electrons that spread over more than a quarter of the atoms are the band's, and give no value. Atoms' charges and spins, lengths and harmonic wavenumbers are r²SCAN's, the last with all but the defect's own atoms held. A free energy adds the ideal gases, those atoms' modes and an O₂'s spin states, less the chosen O's three modes for each O of the film that those atoms include or replace, and no other change in the film's vibrations or edges. To see whether the glass itself had relaxed, each of r²SCAN's forms was undone and relaxed, which can miss a gain. A form one hop away wasn't, and may include one. It's the end of a hop that was recorded, and others may end lower. In, Ga and Zn count as bonded to O, F or N within 2.65, 2.35 and 2.5 Å, and to Cl within 0.35 more. Two anions are bonded within 2.1 Å, or 2.3 with Cl. A metal's count of O leaves out an added O₂. Its bond to O is broken or made if it passes that length by 0.15 Å on both sides. Coordinates are in Å from the middle of the defect's anions, or from the O that has most of a lone hole, as are a form's distances to the chosen site and to other forms. The film's change leaves out any atom that is added or taken out, with its bonds.", "film's_making": "The film is modelled by 8 cubic, periodic and stoichiometric cells of 174 atoms, with no surface and no hydrogen of their own. A learned potential cooled each from a melt, at 10 K/ps from 1,900 to 700 K, at no pressure. r²SCAN relaxed the cells to zero pressure, though a cube keeps a shear stress of about 1 GPa, and aged them: it put a vacancy (neutral, and +2) or a proton at each O, or a hydride beside each metal atom, relaxed, undid that and relaxed again, and kept any form that was over 0.04 eV lower with no O–O or metal–metal bond. A wider search can still find lower ones. A sputtered or ALD film isn't made so, and its structure may differ.", "known_errors": "At 30 sites of ten such defects in three compositions, r²SCAN's search was repeated with up to twice the starts and other random shakes. Of their 55 forms, 51 kept their energy within 0.05 eV. The other four differed by 0.3 to 0.5 eV (20 to 35% of r²SCAN's mean gap), two each way, so a search can miss a lower form. In cells four times as large, relaxed again in r²SCAN at the lower cutoff and with no new search, 55 formation energies moved by 0.13 eV, and 39 levels by 0.12 (root mean squares; both about 9% of that gap). Those of charged added O, of two holes and of two trapped electrons moved by up to 0.5. At the same structures, 16 r²SCAN levels differed in VASP by 0.04 eV, and 47 formation energies by 0.08 (root mean squares; 3 and 6% of that gap). From each method's conduction edge, 27 two-electron levels of added O, and of N, F or Cl in an O's place, lay on average 0.60 eV higher in r²SCAN than in the RPA with G₀W₀'s edge, and 0.42 higher in HSE06 (20 and 14% of G₀W₀'s gap). DD-PBE0's and HISS's differed from the RPA's by 2 and 4% of it (root mean squares).", "lab_check": "No energy or level of this defect in an amorphous film was compared with a measurement, so those and their trends with composition are unchecked. We found no sound measured energy of a peroxide of In, Ga or Zn. In crystals, the enthalpies of making Li₂O₂, SrO₂ and BaO₂ from their metals' oxides and O₂ were compared with measured ones, at 298 K and with r²SCAN's harmonic modes. HSE06's were too high by 0.29 eV for each added O (a root mean square; 49% of their size), which misses our bar of 0.2 eV, DD-PBE0's by 49%, HISS's by 41% and r²SCAN's by 27%. HSE06's changes between metals were off by 17% of the measured changes, within our bar of 50%. HSE06's gap of amorphous InGaZnO₄ is 21% under measured ones, and DD-PBE0's and HISS's are 8 to 9% over.", "cell": {"atoms": "In24 Ga36 Zn12 O102", "side_Å": 12.95, "film's_density_g/cm³": 5.81}, "site": "cell 3, site 113, an O that was chosen beside its cell's widest void", "cell's_gap_eV": {"r²SCAN": 1.6, "HSE06": 2.73, "DD-PBE0": 3.75, "HISS": 3.66, "HSE06, relaxed": 2.84}, "calculated_static_permittivity_in_the_correction": 12.9, "charges": [{"charge": "0", "starting_structures": "28, of which 3 shared their charge with a band, or had another spin on the molecule", "it_is": "a triplet O₂ molecule", "bonds": ["O–O at 1.208 Å"], "its_anions": [{"atom": "O", "its_metals_(and_how_many_O_each_has)": "In at 2.53 Å (5 O)", "Bader_charge_e": -0.06, "spin": 0.91}, {"atom": "O", "its_metals_(and_how_many_O_each_has)": "none", "Bader_charge_e": -0.04, "spin": 0.94}], "from_the_chosen_site_Å": 2.43, "film's_change": {"furthest_move": "O by 0.35 Å"}, "atoms_within_3.5_Å_xyz": "O 0.41 -0.38 -0.23; O -0.41 0.38 0.23; O -1.01 -1.95 1.56; O 1.66 -0.38 2.15; O -0.92 0.76 -2.48; In -0.65 -1.32 -2.33; Ga 1.60 1.44 1.75; O 2.40 1.68 0.03; O -2.28 -1.66 -0.99; Ga 0.54 -1.81 2.49; O 0.00 2.40 2.03; O 1.42 -0.84 -2.76; O 0.04 -3.10 -1.35; O -2.47 2.31 0.13; Ga -0.88 3.23 0.64; Zn -2.47 1.55 -1.82; O 0.17 3.37 -0.81", "its_own_atoms'_wavenumbers_cm⁻¹": [1562, 240, 172, 161, 142, 70], "formation_energy_eV": {"r²SCAN": 0.59, "HSE06": 1.02, "DD-PBE0": 0.99, "HISS": 0.91, "HSE06, relaxed": 1.04}, "to_add_for_a_free_energy_eV": {"against": "0.2 bar of O₂", "100 °C": 0.63, "250 °C": 0.86}}, {"charge": "−1", "starting_structures": "14", "it_is": "a superoxide ion", "bonds": ["O–O at 1.316 Å"], "its_anions": [{"atom": "O", "its_metals_(and_how_many_O_each_has)": "In at 2.18 Å (4 O)", "Bader_charge_e": -0.38, "spin": 0.48}, {"atom": "O", "its_metals_(and_how_many_O_each_has)": "Ga at 2.04 Å (4 O)", "Bader_charge_e": -0.39, "spin": 0.46}], "from_the_chosen_site_Å": 2.64, "film's_change": {"furthest_move": "O by 0.35 Å"}, "its_own_atoms'_wavenumbers_cm⁻¹": [1222, 475, 369, 209, 185, 166], "highest_filled_Kohn–Sham_level,_where_it's_over_the_valence_edge_and_lies_at_the_defect,_from_the_conduction_edge_eV": {"r²SCAN": -0.99, "HSE06": -2.19, "DD-PBE0": -3.23, "HISS": -3.28, "HSE06, relaxed": -2.11}, "formation_energy_eV": {"r²SCAN": -0.08, "HSE06": 0.08, "DD-PBE0": -0.39, "HISS": -0.54, "HSE06, relaxed": 0.05}, "of_which_the_images'_correction_in_r²SCAN_eV": 0.11, "to_add_for_a_free_energy_eV": {"against": "0.2 bar of O₂", "100 °C": 0.72}}, {"charge": "−2", "starting_structures": "49", "it_is": "a peroxide ion", "bonds": ["O–O at 1.484 Å"], "its_anions": [{"atom": "O", "its_metals_(and_how_many_O_each_has)": "In at 2.15 Å (4 O), Ga at 2.30 Å (4 O)", "Bader_charge_e": -0.68}, {"atom": "O", "its_metals_(and_how_many_O_each_has)": "Ga at 1.96 Å (4 O), Zn at 2.16 Å (4 O)", "Bader_charge_e": -0.77}], "from_the_chosen_site_Å": 1.87, "film's_change": {"furthest_move": "O by 0.97 Å", "move_over_0.5_Å": "3 O and 1 In", "bonds_broken": "1 Zn–O", "bonds_made": "1 Ga–O and 1 Zn–O"}, "atoms_within_3.5_Å_xyz": "O 0.06 -0.63 0.38; O -0.06 0.63 -0.38; Ga -0.75 2.03 0.82; In -0.33 -2.15 -1.10; Ga 1.48 0.13 2.02; O 2.55 0.60 0.51; Zn 0.21 0.89 -2.51; O 0.02 1.30 2.36; Zn -2.32 0.33 -1.44; O -1.01 -0.70 -2.52; O -2.50 1.17 0.58; Ga 2.01 2.19 -0.32; O 0.41 3.11 -0.27; O 1.59 -1.90 -2.04; Zn 2.85 -0.38 -1.57; O 2.03 1.59 -2.07; O 1.67 -1.65 2.51", "its_own_atoms'_wavenumbers_cm⁻¹": [864, 530, 438, 274, 254, 206], "highest_filled_Kohn–Sham_level,_where_it's_over_the_valence_edge_and_lies_at_the_defect,_from_the_conduction_edge_eV": {"r²SCAN": -0.9, "HSE06": -2.08, "DD-PBE0": -3.13, "HISS": -3.15, "HSE06, relaxed": -1.98}, "formation_energy_eV": {"r²SCAN": -0.58, "HSE06": -0.55, "DD-PBE0": -1.42, "HISS": -1.43, "HSE06, relaxed": -0.64}, "of_which_the_images'_correction_in_r²SCAN_eV": 0.4, "to_add_for_a_free_energy_eV": {"against": "0.2 bar of O₂", "100 °C": 0.76}}], "between_the_charges'_forms_in_r²SCAN_Å": {"0 and −1": 0.4, "0 and −2": 1.3, "−1 and −2": 1.3}, "levels_from_the_conduction_edge_eV": {"(0/−2)": {"r²SCAN": -0.58, "HSE06": -0.79, "DD-PBE0": -1.21, "HISS": -1.17, "HSE06, relaxed": -0.84}, "(0/−1)": {"r²SCAN": -0.67, "HSE06": -0.94, "DD-PBE0": -1.38, "HISS": -1.46, "HSE06, relaxed": -0.99}, "(−1/−2)": {"r²SCAN": -0.5, "HSE06": -0.63, "DD-PBE0": -1.03, "HISS": -0.88, "HSE06, relaxed": -0.69}}, "correlation_energy_U,_the_second_electron's_level_less_the_first's_eV": {"r²SCAN": 0.17, "HSE06": 0.31, "DD-PBE0": 0.35, "HISS": 0.57, "HSE06, relaxed": 0.3}, "stablest_of_these_charges_at_the_conduction_edge,_before_any_hop": {"r²SCAN": "−2", "HSE06": "−2", "DD-PBE0": "−2", "HISS": "−2", "HSE06, relaxed": "−2"}, "those_methods_agree_on_it": true, "note_on_the_runs": "A run of rough relaxations has up to four, with the time of all and the steps of the longest.", "run_times": ["rough r²SCAN relaxations of a search, in our DFT code, 8 runs (174 to 176 atoms): 38 to 2,558 s each on 8 vCPUs (AMD EPYC, AMD EPYC 9755).", "rough r²SCAN relaxations of a search, in our DFT code, 31 runs (174 to 176 atoms): 67 to 2,189 s each on 4 vCPUs (AMD EPYC, Intel Xeon).", "relaxations with a learned potential, and not DFT, 2 runs (176 atoms): 5 to 7 s each on one shared H100.", "r²SCAN relaxation and single point, in our DFT code (176 atoms): 947 s on 16 vCPUs (AMD EPYC).", "single points in HSE06, DD-PBE0, HISS, with the search for lower states, in our DFT code, 4 runs (174 to 176 atoms): 39 to 202 s each on one H100.", "HSE06 relaxation and single point, in our DFT code, 4 runs (174 to 176 atoms): 24 to 61 s each on one H100.", "r²SCAN force constants by finite differences, in our DFT code, 4 runs (174 to 176 atoms): 332 to 1,529 s each on 8 vCPUs (AMD EPYC, Intel Xeon).", "r²SCAN relaxation and single point, in our DFT code, 4 runs (174 to 176 atoms): 216 to 381 s each on 8 vCPUs (AMD EPYC, Intel Xeon).", "the molecule O₂ in each method, in our DFT code (2 atoms): 42 s on one H200.", "single points in r²SCAN, HSE06, DD-PBE0, HISS, with the search for lower states, in our DFT code (174 atoms): 139 s on one H100.", "single points in HSE06, with the search for lower states, in our DFT code (174 atoms): 41 s on one H100."]}